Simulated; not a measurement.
{"formula": "NaSb(SO4)2", "space_group": "C2/m", "property": "effective masses", "method": {"name": "r²SCAN without spin–orbit coupling or phonons, as the bare bands' conductivity masses, averaged over each edge's carriers at 300 K", "program": "The DFT code and BoltzTraP2 26.3.1", "known_error": "In our tests against HSE06 with spin–orbit coupling, r²SCAN's mean masses were 8% off for the electrons of 12 semiconductors and 13% off for the holes of nine, which were mostly too light."}, "notes": ["A carrier's mass is the harmonic mean over directions.", "The distance to the next band is the least at one k-point, among the states within 0.1 eV of the edge.", "Spin–orbit coupling on its heavy atoms can change the masses markedly.", "Values are capped at 50 mₑ. A heavier mass is only rough, and the interpolation's noise can make it far too light.", "Coordinates of k are in the reciprocal axes of the conventional cell.", "The remaining notes are on the crystal's structure and ground state.", "The gap in r²SCAN is typically 20 to 30% too narrow, by our tests.", "With spin–orbit coupling a gap in r²SCAN is usually too narrow, so it needn't be nearer the real one than the gap without."], "structure": {"cell": {"a": 8.294, "b": 5.401, "c": 7.469, "beta": 89.96}, "sites": [["Na", "2a", 0, 0, 0], ["Sb", "2c", 0, 0, 0.5], ["S", "4i", 0.3614, 0, 0.2605], ["O", "4i", 0.2619, 0, 0.1031], ["O", "4i", 0.2684, 0, 0.4323], ["O", "8j", 0.0323, 0.2748, 0.7363]], "relaxed_in": "r²SCAN", "starting_structure": "a calculated one, made by putting other elements into a structure from the Materials Project or the Crystallography Open Database and relaxing it with the learned potential PET-OMat"}, "values": {"electron_mass_mₑ": 1.7, "electron_masses_by_direction_mₑ": {"along b": 0.81, "at 3° from the normal to the ab plane": 3.4, "at 3° from a": 5.3}, "electron_density_of_states_mass_mₑ": 3.7, "effective_density_of_conduction_states_at_300_K_per_cm3": 1.8e+20, "conduction_bottom_at": "zone-boundary point k = (0.5, 0.5, 0)", "distance_to_the_next_conduction_band_eV": 0.49, "hole_mass_mₑ": 2.4, "hole_masses_by_direction_mₑ": {"along b": 1.0, "along a": 4.1, "along c": "over 50"}, "hole_density_of_states_mass_mₑ": 6.0, "effective_density_of_valence_states_at_300_K_per_cm3": 3.7e+20, "valence_top_at": "near k = (0.02, 0.42, 0.5)", "distance_to_the_next_valence_band_eV": 1.03}, "ground_state": {"method": "r²SCAN", "program": "dft", "energy_above_hull_meV_per_atom": 33, "magnetic_order": "none"}, "notes_on_the_results": {"notes": ["Holes, whose edge lies at a point near k = (0.02, 0.42, 0.5): 1.02 mₑ along b, 4.11 along a and 51 along c, with a harmonic mean of 2.41. Their density-of-states mass, with all bands and valleys, is 6.04 mₑ. At the edge's own wavevector, the next band lies 1.28 eV lower. Among the states within 0.1 eV of the edge, that vertical distance falls to about 1.03 eV."]}, "run_times": {"this_property": ["r²SCAN single point with band energies, 2 runs (12 atoms, 48 k-points): 4 s (bands at 1 k-point) and 10 s (bands at 101 k-points) on 4 vCPUs (AMD EPYC).", "r²SCAN single point with band energies, 4 runs (12 atoms, 48 k-points): from 5 s (bands at 279 k-points) to 6 s (bands at 320 k-points) on 16 vCPUs, summing to 21 s.", "BoltzTraP2, band interpolation and Boltzmann transport (12 atoms, 3 bands, 611 irreducible k-points): 6 s on 4 vCPUs (Intel Xeon).", "Together these used 6.9 vCPU-minutes."]}}